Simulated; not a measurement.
{"subject": "Diffusion of one Ge adatom on bare monoclinic ZrO₂(-111)", "series": ["Adatoms on bare monoclinic ZrO₂(-111), in which the adatom changes", "Ge adatoms on bare faces of compounds and semiconductors, in which the substrate changes"], "substrate": "The cell has Zr₃₆O₇₂ and one adatom, in 11.97 × 12.18 Å at 114°, and is 24.3 Å high. The slab was cut from the bulk crystal, with 3 trilayers, of which the lowest is held. Its back is bare. Its lattice constants are r²SCAN+rVV10's. The clean slab was relaxed in each semilocal method, also from one random shake, which found nothing lower by over 0.02 eV.", "method": {"r²SCAN+rVV10": "Plane-wave PAW in the DFT code, with a cutoff of 570 eV (the middle of a smooth one), 2 × 2 k-points centred on Γ, Gaussian smearing of 0.01 eV extrapolated to zero, and a dipole correction. Spin is collinear, with a free moment. Each site and saddle is converged to 0.03 eV/Å on DFT's own forces, and each saddle's DFT curvature along its path is negative or nearly zero, unless a doubt says otherwise. Forces had an SCF tolerance of 1e-6 eV an atom, which is looser than the default. Each energy had the default, and the program's search for lower electronic states.", "rev-vdW-DF2": "Converged in the same way in the same cell, with a cutoff of 510 eV. r²SCAN+rVV10's points didn't give its barriers, so it had a search of its own, from those paths.", "PBEsol": "Converged in the same way in the same cell, with a cutoff of 510 eV. r²SCAN+rVV10's points didn't give its barriers, so it had a search of its own, from those paths.", "HSE06+D3(BJ)": "Single points on r²SCAN+rVV10's structures, at 510 eV, with the search for lower electronic states. D3 has its published weights, under which its coefficients can jump along a path, so the barriers are HSE06's without it. Only each route's highest saddle was repeated.", "search": "The learned potential PET-MAD-S v1.6.0, corrected to this case's 224 r²SCAN+rVV10 points, proposed the structures. From 30 unlike places it found 13 sites and traced 31 paths between sites. Exchange with the surface's atoms isn't covered. Every energy here is DFT's, but which sites a saddle joins, and the stability of each point in other directions, rest on that corrected potential. One more round let routes stop at minima beneath the surface that lie above the lowest site, and gave no clearly lower route on the corrected potential.", "left_out": "The energies have no zero-point or thermal part, and no spin–orbit coupling. The cell is neutral, and the surface has no defects but those named."}, "known_errors": ["Against 87 measured barriers on flat faces, mostly of metals, r²SCAN+rVV10's median error is 26% (0.08 eV), more often too high than too low, which misses our mark of 20%. Between cases that share an adatom or a substrate and differ by over 0.1 eV, it has the right order in 169 of 186 pairs, with a mean error of 47% of the mean difference. The measurements have errors too, and those of different laboratories sometimes differ severalfold. Only 9 of them aren't on metals (Ge(001), Si(001), TiO2(110), graphene), and there the median error is 31% (0.09 eV), or 26% in PBEsol.", "Against 26 measured adsorption energies of metal atoms, nearly all on metals, r²SCAN+rVV10's median error is 26% (0.53 eV; always guessing the measured median gives 15%), and it binds too strongly in 21. That misses our mark of 10%.", "A harder search from other starts, begun on another potential, was made for 19 random cases of this sort (4 slower ones, on the less symmetric faces above all, had not ended, and may do worse). It changed 1 of 18 barriers by over 0.03 eV (+0.12 eV), and 3 more had a value in only one of the searches. Rearranged structures are only met by chance, and it met one over 0.1 eV below the usual search's lowest in 4 of those cases. In one its lowest site was 0.1 eV (3%) lower.", "Thicker or wider slabs of this sort weren't tried with an adatom."], "meanings": "An adsorption energy is from the clean slab and the free atom, and is negative where the atom binds. A barrier for hopping is the highest saddle on the lowest route that was found from the adatom's lowest site to a copy of it, less that site's energy. A structure counts as rearranged, and not as a site, if an atom of the slab has left its place, or if the adatom lies over 2 Å below where it would touch the slab from above (by covalent radii).", "doubts": ["Some of these results are doubtful; see the notes after them."], "energies_eV": {"barrier for hopping, in the easiest direction": {"r²SCAN+rVV10": 0.81, "rev-vdW-DF2": 0.814, "PBEsol": 1.043, "HSE06": 0.798}, "barrier for hopping, in any other direction": {"r²SCAN+rVV10": 1.013, "rev-vdW-DF2": 1.081, "HSE06": 1.017}, "adsorption energy": {"r²SCAN+rVV10": -2.546, "rev-vdW-DF2": -2.472, "PBEsol": -2.76, "HSE06+D3(BJ)": -2.506}}, "not_found": ["PBEsol has no barrier for hopping in any other direction, as its search was stopped before it had converged both the site and the saddle."], "agreement_between_methods": ["The barrier for hopping spans 0.245 eV among these 4 methods, or 28% of their mean size.", "The adsorption energy spans 0.288 eV among these 4 methods, or 11% of their mean size.", "They agree on the sign of each energy that more than one of them gives."], "rates_per_second": {"about": "At 25, 100, 250 and 400 °C, for crossing one copy of that saddle from the site that its barrier counts from, by transition-state theory with no tunnelling or recrossing. Every method takes r²SCAN+rVV10's prefactors, which treat the adatom alone, on a held slab, as a quantum harmonic oscillator. The prefactors haven't been checked against measurements, and an error of 0.1 eV in a barrier changes a rate 49-fold at 25 °C and 5.6-fold at 400 °C.", "hopping, in the easiest direction": {"prefactor": "9.7e12, 9.5e12, 9.4e12, 9.3e12 (from vibrations of 4.7, 5.1 and 6.4 THz at the site, and 2.7 and 5.9 THz across the saddle)", "r²SCAN+rVV10": "2.0e-1, 1.1e2, 1.5e5, 8.0e6", "rev-vdW-DF2": "1.7e-1, 9.7e1, 1.3e5, 7.5e6", "PBEsol": "2.3e-5, 7.8e-2, 8.4e2, 1.4e5", "HSE06": "3.1e-1, 1.6e2, 1.9e5, 9.9e6", "fastest_over_slowest": "1.4e4, 2.0e3, 2.3e2, 68"}, "hopping, in any other direction": {"prefactor": "1.0e13, 1.0e13, 9.9e12, 9.8e12 (from vibrations of 4.7, 5.1 and 6.4 THz at the site, and 2.6 and 6.0 THz across the saddle)", "r²SCAN+rVV10": "7.7e-5, 2.1e-1, 1.7e3, 2.6e5", "rev-vdW-DF2": "5.5e-6, 2.5e-2, 3.8e2, 7.9e4", "HSE06": "6.6e-5, 1.8e-1, 1.6e3, 2.4e5", "fastest_over_slowest": "14, 8.3, 4.5, 3.2"}}, "routes_in_r²SCAN+rVV10": {"barrier for hopping, in the easiest direction": "On the corrected potential the route has 7 moves, of 0.7, 1.7, 0.7, 0.5, 3.1, 2.2 and 1.1 Å, and advances by (0.7, 7.4) Å.", "barrier for hopping, in any other direction": "On the corrected potential the route has 7 moves, of 0.7, 1.6, 1.2, 2.2, 1.9, 2.2 and 1.1 Å, and advances by (6.3, 3.7) Å."}, "sites_and_saddles_in_r²SCAN+rVV10": {"lowest site": {"nearest_neighbours_A": "1 O at 1.95, 1 O at 2.07, 2 Zr at 2.83, 1 O at 3.07, 1 Zr at 3.10", "height_over_the_clean_slab's_outermost_atom_A": 0.56, "most_displaced_atom_of_the_slab": "O, by 0.37 Å", "adatom's_Bader_charge_e": 0.3, "adatom's_Hirshfeld_moment_muB": 0.0, "highest_filled_and_lowest_empty_level_at_the_sampled_k_points_from_the_vacuum_eV": {"r²SCAN+rVV10": [-4.51, -2.8], "HSE06+D3(BJ)": [-4.74, -2.42]}, "atoms_around_the_adatom_A": "Ge 0.00 0.00 0.00; O 0.04 1.88 -0.53; O -0.13 -0.26 -2.05; Zr 1.35 1.32 -2.10; Zr -2.12 -0.88 -1.66; O -0.76 -2.61 -1.42; Zr 1.17 -2.11 -1.95; O -2.68 1.26 -1.11; O 3.15 1.32 -1.05; O 2.39 -0.53 -2.71; Zr -1.44 3.06 -1.52; O -0.41 2.41 -3.07; O 3.09 -2.57 -1.15"}, "saddle of the hop in the easiest direction": {"energy_over_the_lowest_site_eV": 0.81, "nearest_neighbours_A": "1 O at 1.93, 1 O at 2.71, 1 O at 3.11, 1 Zr at 3.11, 1 Zr at 3.38, 1 Zr at 3.53", "height_over_the_clean_slab's_outermost_atom_A": 1.29, "most_displaced_atom_of_the_slab": "O, by 0.43 Å", "adatom's_Bader_charge_e": 0.22, "adatom's_Hirshfeld_moment_muB": -0.07, "highest_filled_and_lowest_empty_level_at_the_sampled_k_points_from_the_vacuum_eV": {"r²SCAN+rVV10": [-4.06, -3.09], "HSE06+D3(BJ)": [-4.21, -2.79]}, "adatom's_rough_share_of_the_motion_along_the_path": 0.93, "atoms_around_the_adatom_A": "Ge 0.00 0.00 0.00; O 0.73 1.23 -1.29; O -1.93 0.59 -1.81; O 0.71 -0.99 -2.86; Zr -1.28 -1.57 -2.36; Zr -0.74 2.42 -2.25; Zr 2.00 0.60 -2.84; O -0.03 -3.32 -2.19; O 0.31 1.75 -3.80"}, "saddle of the hop in another direction": {"energy_over_the_lowest_site_eV": 1.013, "nearest_neighbours_A": "1 O at 1.93, 1 O at 2.83, 1 Zr at 2.98, 1 Zr at 3.19", "height_over_the_clean_slab's_outermost_atom_A": 1.19, "most_displaced_atom_of_the_slab": "O, by 0.44 Å", "adatom's_Bader_charge_e": 0.22, "adatom's_Hirshfeld_moment_muB": 0.02, "highest_filled_and_lowest_empty_level_at_the_sampled_k_points_from_the_vacuum_eV": {"r²SCAN+rVV10": [-4.53, -3.45], "HSE06+D3(BJ)": [-4.72, -3.17]}, "adatom's_rough_share_of_the_motion_along_the_path": 0.82, "atoms_around_the_adatom_A": "Ge 0.00 0.00 0.00; O 0.93 0.92 -1.42; O -2.00 1.60 -1.19; Zr -0.93 0.85 -2.70; Zr 2.15 -1.19 -2.03; O 0.31 -0.97 -3.33; O -2.21 -0.76 -2.76; O 1.01 -3.08 -1.80; Zr -0.94 -2.54 -2.56; Zr 2.19 2.38 -2.35; O 3.38 0.58 -2.10; O 0.14 2.77 -3.14"}, "other site 1": {"energy_over_the_lowest_site_eV": 0.105, "nearest_neighbours_A": "1 O at 1.95, 1 O at 2.05, 1 Zr at 2.77, 1 Zr at 2.92", "height_over_the_clean_slab's_outermost_atom_A": 0.84, "most_displaced_atom_of_the_slab": "O, by 0.19 Å", "adatom's_Bader_charge_e": 0.31, "adatom's_Hirshfeld_moment_muB": 0.0, "highest_filled_and_lowest_empty_level_at_the_sampled_k_points_from_the_vacuum_eV": {"r²SCAN+rVV10": [-4.27, -2.9]}, "atoms_around_the_adatom_A": "Ge 0.00 0.00 0.00; O -0.09 -1.77 -0.83; O -0.51 0.62 -1.89; Zr -1.91 -1.04 -1.72; Zr 1.50 1.21 -2.19; O -2.95 0.95 -1.36; O 1.90 -0.78 -2.79; O 0.30 3.00 -1.93; Zr -1.75 2.49 -2.01; Zr 0.90 -2.72 -2.34; O 3.46 0.81 -1.45; O -0.88 -1.84 -3.30; O 2.73 -2.80 -1.30"}, "other site 2": {"energy_over_the_lowest_site_eV": 0.642, "nearest_neighbours_A": "1 O at 1.99, 1 O at 2.08, 1 Zr at 2.73", "height_over_the_clean_slab's_outermost_atom_A": 1.07, "most_displaced_atom_of_the_slab": "O, by 0.63 Å", "adatom's_Bader_charge_e": 0.39, "adatom's_Hirshfeld_moment_muB": 0.0, "highest_filled_and_lowest_empty_level_at_the_sampled_k_points_from_the_vacuum_eV": {"r²SCAN+rVV10": [-4.17, -2.82]}, "atoms_around_the_adatom_A": "Ge 0.00 0.00 0.00; O -1.27 1.16 -1.00; O 1.52 0.56 -1.31; Zr -0.28 0.44 -2.68; O -1.65 -1.08 -2.82; O 0.93 -1.33 -3.26; Zr 2.73 -1.52 -1.92; Zr -0.37 -2.84 -2.42; O 0.73 2.42 -3.03; O 1.59 -3.38 -1.64; Zr 2.76 2.01 -2.23; Zr -2.91 2.21 -1.97"}}, "in_the_other_searches": {"rev-vdW-DF2": {"lowest site": {"nearest_neighbours_A": "1 O at 1.99, 1 O at 2.11, 2 Zr at 2.86, 1 O at 3.06, 1 Zr at 3.11", "size_of_the_adatom's_moment_muB": 0.0}, "saddle of the easiest hop": {"nearest_neighbours_A": "1 O at 1.94, 1 O at 2.52, 1 O at 2.82, 1 Zr at 2.88, 1 Zr at 3.40, 1 Zr at 3.42", "size_of_the_adatom's_moment_muB": 0.0}}, "PBEsol": {"lowest site": {"nearest_neighbours_A": "1 O at 1.96, 1 O at 2.06, 1 Zr at 2.82, 1 Zr at 2.83, 1 O at 3.04, 1 Zr at 3.09", "size_of_the_adatom's_moment_muB": 0.0}, "saddle of the easiest hop": {"nearest_neighbours_A": "1 O at 1.91, 1 O at 2.74, 1 O at 3.04, 1 Zr at 3.09, 1 Zr at 3.43, 1 Zr at 3.44", "size_of_the_adatom's_moment_muB": 0.01}}}, "clean_surface": {"band_edges_on_a_Γ_centred_2x2_mesh_from_the_vacuum_eV": {"r²SCAN+rVV10": [-6.85, -2.73], "HSE06+D3(BJ)": [-7.54, -2.34]}, "the_same_at_the_k_points_of_the_adatom's_runs,_which_can_miss_the_edges": {"r²SCAN+rVV10": [-6.85, -2.73], "HSE06+D3(BJ)": [-7.54, -2.34]}}, "free_atom": {"moment_muB": {"r²SCAN+rVV10": 2.0, "rev-vdW-DF2": 2.0, "PBEsol": 2.0, "HSE06+D3(BJ)": 2.0}}, "notes_on_the_results": {"doubts": ["The search in r²SCAN+rVV10, rev-vdW-DF2 and PBEsol ended with a site or path that DFT hadn't converged and that might change a barrier."]}, "run_times": ["r²SCAN+rVV10 relaxation of a clean slab (108 atoms): 218 s on 16 vCPUs (AMD EPYC).", "search for sites and paths on the learned potential PET-MAD-S v1.6.0 (109 atoms): 2,240 s on 16 vCPUs (AMD EPYC).", "r²SCAN+rVV10 single points that steer the search in the DFT code, 32 runs (109 atoms): 190 to 1,767 s each on 16 vCPUs (AMD EPYC, AMD EPYC 9755, Intel Xeon, Intel Xeon 6975P-C).", "search for sites and paths on the learned potential PET-MAD-S v1.6.0, corrected to the DFT points so far, 23 runs (109 atoms): 2,004 to 10,890 s each on 16 vCPUs (AMD EPYC, Intel Xeon).", "r²SCAN+rVV10 points that settle a minimum, and its search for lower states, in the DFT code, 3 runs (109 atoms): 746 to 2,083 s each on 16 vCPUs (AMD EPYC, Intel Xeon).", "r²SCAN+rVV10 points that settle a saddle, and its search for lower states, in the DFT code, 10 runs (109 atoms): 455 to 5,286 s each on 16 vCPUs (AMD EPYC, Intel Xeon).", "r²SCAN+rVV10 points that settle a saddle, and its search for lower states, in the DFT code, 12 runs (109 atoms): 54 to 295 s each on one H100.", "r²SCAN+rVV10 single points that steer the search in the DFT code, 5 runs (109 atoms): 17 to 34 s each on one H100.", "r²SCAN+rVV10 single point of a clean slab, with the search for lower states, in the DFT code (108 atoms): 150 s on 16 vCPUs (AMD EPYC).", "r²SCAN+rVV10 states of a free atom in the DFT code (1 atoms): 449 s on 8 vCPUs (Intel Xeon).", "r²SCAN+rVV10 single point of a clean slab, for its band edges, in the DFT code (108 atoms): 8 s on one H200.", "r²SCAN+rVV10 single points for the adatom's vibrations in the DFT code, 3 runs (109 atoms): 19 to 47 s each on one H100.", "rev-vdW-DF2 relaxation of a clean slab, 2 runs (108 atoms): 67 to 206 s each on 16 vCPUs (AMD EPYC).", "rev-vdW-DF2 single point of a clean slab, with the search for lower states, in the DFT code (108 atoms): 173 s on 16 vCPUs (AMD EPYC).", "rev-vdW-DF2 states of a free atom in the DFT code (1 atoms): 90 s on 8 vCPUs (AMD EPYC).", "rev-vdW-DF2 points that settle a saddle, and its search for lower states, in the DFT code, 14 runs (109 atoms): 48 to 187 s each on one H100.", "rev-vdW-DF2 points that settle a minimum, and its search for lower states, in the DFT code, 3 runs (109 atoms): 33 to 58 s each on one H100.", "rev-vdW-DF2 single points that steer the search in the DFT code, 19 runs (109 atoms): 18 to 36 s each on one H100.", "PBEsol relaxation of a clean slab, 2 runs (108 atoms): 64 to 181 s each on 16 vCPUs (AMD EPYC).", "PBEsol single point of a clean slab, with the search for lower states, in the DFT code (108 atoms): 227 s on 16 vCPUs (Intel Xeon).", "PBEsol states of a free atom in the DFT code (1 atoms): 46 s on 8 vCPUs (AMD EPYC).", "PBEsol points that settle a saddle, and its search for lower states, in the DFT code, 14 runs (109 atoms): 41 to 275 s each on one H100.", "PBEsol points that settle a minimum, and its search for lower states, in the DFT code, 3 runs (109 atoms): 33 to 61 s each on one H100.", "PBEsol single points that steer the search in the DFT code, 27 runs (109 atoms): 14 to 35 s each on one H100.", "HSE06+D3(BJ) single point of a clean slab, with the search for lower states, in the DFT code (108 atoms): 49 s on one H200.", "HSE06+D3(BJ) states of a free atom in the DFT code (1 atoms): 131 s on 8 vCPUs (Intel Xeon).", "HSE06+D3(BJ) single point of a clean slab, for its band edges, in the DFT code (108 atoms): 12 s on one H200.", "HSE06+D3(BJ) single points, with the search for lower states, in the DFT code (109 atoms): 162 s on one H100."]}